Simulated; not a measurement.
{"formula": "Ni7PtSi8", "space_group": "P-1", "property": "orbital make-up of the electronic states", "method": {"name": "r²SCAN, with Löwdin's projections of the states", "program": "our DFT code", "known_error": "In our tests on 61 crystals, our DFT code and VASP agreed within 0.05 eV on a centre and 1 point on a share nine times in ten, but another choice of orbitals often changes a share by 10 to 60% of itself, and typically moves a centre by 0.1 eV, or by 0.3 for an early metal's d and 0.7 for a metal's p."}, "notes": ["Our DFT code projects the states on free atoms' orbitals, made orthogonal by Löwdin's method, and our own script averages over energy, so counts and shares are approximate.", "A shell's centre is the mean energy of the middle 80% of its filled states, over all its element's atoms, and its marks are the means around their 10% and 90% points. Its count includes its share of the bonds, so a formally empty shell has one too.", "Energies are from the Fermi level, and states are counted down to −12 eV, or −17 for Si 3p. A shell may have gaps between its marks, so its centre is a mean and needn't be a level. Weight in a distant band can pull a mark far out, and the centre too.", "Densities of states are of both spins, and are converged to about 5%, except beside narrow peaks and in dips. Those at the Fermi level are averaged over about 0.1 eV, so beside a steep edge they take in its tail.", "The rest of the states lies in shells that aren't named, such as most elements' outer s, or in no orbital, as between the atoms. Most metals' empty p shells aren't projected on, so their neighbours' counts and shares take in part of that weight.", "These states are calculated without spin–orbit coupling, which would split Pt 5d."], "values": {"filled_shells": {"Ni 3d": {"electrons_per_atom": 8.9, "centre_eV": -3.03, "lower_mark_eV": -4.8, "upper_mark_eV": -1.7}, "Pt 5d": {"electrons_per_atom": 8.9, "centre_eV": -5.32, "lower_mark_eV": -7.8, "upper_mark_eV": -2.6}, "Si 3p": {"electrons_per_atom": 2.9, "centre_eV": -4.81, "lower_mark_eV": -9.3, "upper_mark_eV": -1.5}}, "states_at_the_fermi_level_per_eV_per_atom": 0.27, "mean_states_per_eV_per_atom_in_ranges_from_the_fermi_level": {"−1.5 to 0 eV": 0.31, "−0.3 to 0 eV": 0.25, "0 to 0.3 eV": 0.28, "0 to 1.5 eV": 0.32}, "shares_at_the_fermi_level_percent": {"Ni 3d": 46, "Si 3p": 35, "Pt 5d": 3, "the rest": 15}, "states_at_the_fermi_level_per_eV_per_atom_of_its_element": {"Ni 3d": 0.28, "Pt 5d": 0.14, "Si 3p": 0.19}}, "structure": {"cell": {"a": 7.656, "b": 7.673, "c": 8.5, "alpha": 114.29, "beta": 114.22, "gamma": 95.03}, "sites": [["Ni", "2i", 0.0292, 0.3394, 0.3762], ["Ni", "2i", 0.1637, 0.9691, 0.6253], ["Ni", "2i", 0.2244, 0.914, 0.1265], ["Ni", "2i", 0.279, 0.5909, 0.8706], ["Ni", "2i", 0.3424, 0.53, 0.3794], ["Ni", "2i", 0.4132, 0.2199, 0.1277], ["Ni", "2i", 0.4682, 0.1573, 0.6195], ["Pt", "2i", 0.0911, 0.2807, 0.8744], ["Si", "2i", 0.066, 0.6376, 0.386], ["Si", "2i", 0.1123, 0.1903, 0.1305], ["Si", "2i", 0.1407, 0.067, 0.3815], ["Si", "2i", 0.2114, 0.6211, 0.1369], ["Si", "2i", 0.3071, 0.8889, 0.8759], ["Si", "2i", 0.3626, 0.4452, 0.6254], ["Si", "2i", 0.4018, 0.3054, 0.8744], ["Si", "2i", 0.4431, 0.8617, 0.6256]], "relaxed_in": "r²SCAN", "starting_structure": "an ordered model of a disordered alloy, made by putting other elements into a structure from the Materials Project or the Crystallography Open Database and relaxing it with the learned potential PET-OMat"}, "ground_state": {"method": "r²SCAN", "program": "our DFT code", "energy_above_hull_meV_per_atom": 6, "magnetic_order": "none"}, "notes_on_the_results": {"notes": ["Within 1.5 eV of the Fermi level the density of states, per eV and atom and averaged over about 0.1 eV, is highest (0.65) at the lower end of that range. Within 1.5 eV of the Fermi level it is lowest (0.23) at −0.35 eV."]}, "run_times": {"this_property": ["Our DFT code, r²SCAN single point with density of states (32 atoms, 6×6×6 k-mesh, 10×10×10 k-mesh for the density of states): 5.8 min on 16 vCPUs (AMD EPYC)."]}}